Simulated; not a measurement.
{"step": "cyclo[C(CHCH3)CHCHCHCHCH]* → cyclo[C(CHCH2)CHCHCHCHCH]* + H*", "face": "Mo(111)", "about": "Part of a network of reactions for the thermal atomic layer deposition of Mo on itself. The slab was cut from the crystal at rev-vdW-DF2's lattice (a = 3.149 Å), and is 9.7 Å thick, with its lowest 50% of atoms held. In rev-vdW-DF2 its surface energy is 8% above that of the lowest face that was tried, (110). In rev-vdW-DF2's tests of this slab with Cl, CO and an adatom, a finer k-mesh than the energies' moved an energy of adsorption by up to 0.03 eV (1.5%), a wider cell (where the site was the same) by 0.010 eV (0.6%), and more held layers by 0.06 eV (3.7%), where the percentages are of those energies' mean size.", "method": "Plane-wave PAW DFT in our DFT code. rev-vdW-DF2 made the structures and vibrations, from starts that learned potentials proposed, and r²SCAN+rVV10, optB88-vdW and RPBE are single points on those structures. optB88-vdW is close kin to rev-vdW-DF2, so their agreement shows little, and RPBE has no dispersion, so it binds large fragments too weakly. A star marks what is adsorbed. Each fragment is alone in its cell on a clean face, where a film that grows is crowded and rough. Energies are electronic, with no zero-point energy unless they say so. The slab is Mo84, with its lowest 42 atoms held, in a cell of 1.20 nm² by 27.5 Å, with a dipole correction. Its k-mesh is 2×2 shifted for structures and 3×3 shifted for energies, which are extrapolated from a Gaussian smearing of 0.2 eV. Each energy had a search for lower electronic states. rev-vdW-DF2's also tested for a magnet, and the other methods have spin only where it found one. Wavenumbers are with the slab held still, so by the reduced mass the stretch of a bond to one of its atoms is too low, by up to about half where that atom is much the lighter. Reactants and products are each at their lowest found, and apart, from runs that aren't among those timed here. Atoms count as bonded within 1.22 times the sum of their covalent radii plus 0.1 Å, and hollows of different stacking aren't told apart.", "search": "The learned potential PET-MAD began 18 scans and 40 guesses with the bonds half made, and refined the lowest, which it also tried at 24 other places. Another learned potential climbed from 32 copies of the lowest tops. DFT tried 4 of the lowest paths, and a lower one may exist. Moves between sites and conformers are taken to be faster than the step. One calculator jumped between all these structures, which is the likely cause of any warning on its trajectory's energy.", "known_errors": ["Against 15 barriers of small molecules on Ru, Rh, Ir and NiAl, derived from measurements (three are those of functionals that match molecular beams, one of them RPBE), the mean absolute error was 0.41 eV (46% of the mean size) in rev-vdW-DF2, 0.50 (55%) in r²SCAN+rVV10, 0.35 (39%) in optB88-vdW and 0.16 (18%) in RPBE. On average rev-vdW-DF2 put the 7 from the gas 0.56 eV (77%) too low, the 5 splittings on the surface 0.29 eV (31%) too low and the 3 recombinations 0.28 eV (22%) too high. In rev-vdW-DF2, 29 differences between them of over 0.2 eV (0.87 on average) were 58% off, and 86% had the right sign. So rev-vdW-DF2 missed our pass mark (0.2 eV and 25%, with differences under 50% off and 85% right in sign). RPBE met it. Trends between faces are barely tested. No measured case had a halogen, a precursor or a large ligand, or was on Mo or a silicide.", "A random 162 steps were searched again on PET-MAD alone, about three times as hard and from another seed. In rev-vdW-DF2 its top was over 0.1 eV lower (about 14% of a typical barrier) in 24, and that much higher in 11. Only 10 of the lower ones were converged saddles that lead to the products, and those were at most 0.5 eV lower.", "As a test of the program alone, VASP made r²SCAN+rVV10 single points on the same structures for 1099 steps of smaller fragments without spin. Its barriers differed from our DFT code's by a mean 0.004 eV (0.6% of their mean size), and by at most 0.03."], "outcome": "The top is a saddle that was converged on DFT's forces, with a negative curvature along its mode. DFT relaxations from its two sides gave the structures before and after it. Those could stop at 0.05 eV/Å, so either may be a shelf and no true minimum.", "top_above_the_reactants_eV": {"rev-vdW-DF2": 0.41, "r²SCAN+rVV10": 0.42, "optB88-vdW": 0.47, "RPBE": 0.44, "range": "0.06 eV, 14% of their mean size (0.06 eV without RPBE)"}, "reaction_energy_eV": {"rev-vdW-DF2": -0.31, "r²SCAN+rVV10": -0.44, "optB88-vdW": -0.23, "RPBE": -0.13, "range": "0.31 eV, 112% of their mean size (0.21 eV without RPBE)", "signs": "agree"}, "rates": {"about": "By transition-state theory, at kT/h over the highest in free energy of the top and the two sides, with no tunnelling, diffusion or count of equivalent paths. Where two fragments meet, a constant is per site, and is to be multiplied by both coverages. The adsorbate's atoms vibrate harmonically on a rigid slab, with imaginary modes and those under 50 cm⁻¹ raised to that, which understates the entropy of what is loosely bound.", "°C": [200, 300, 400], "forward": {"rev-vdW-DF2_zero_point_change_to_the_top_eV": -0.21, "rev-vdW-DF2_prefactor_over_the_top_at_300_°C_per_s": "7.5e+12", "log10_rate_constant_per_s": {"rev-vdW-DF2": [10.6, 11.1, 11.4], "r²SCAN+rVV10": [10.5, 11.0, 11.3], "optB88-vdW": [10.0, 10.5, 11.0], "RPBE": [10.3, 10.8, 11.2], "range": [0.6, 0.6, 0.4], "range_without_RPBE": [0.6, 0.6, 0.4]}}, "backward": {"rev-vdW-DF2_zero_point_change_to_the_top_eV": 0.05, "rev-vdW-DF2_prefactor_over_the_top_at_300_°C_per_s": "7.5e+12", "log10_rate_constant_per_s": {"rev-vdW-DF2": [4.7, 6.1, 7.1], "r²SCAN+rVV10": [3.1, 4.8, 6.0], "optB88-vdW": [4.8, 6.2, 7.2], "RPBE": [6.2, 7.4, 8.2], "range": [3.1, 2.6, 2.2], "range_without_RPBE": [1.7, 1.4, 1.2]}}}, "in_rev-vdW-DF2": {"apart": {"cyclo[C(CHCH3)CHCHCHCHCH]*": "C to 2 Mo; H to 1 Mo; C to 1 Mo (×6)", "cyclo[C(CHCH2)CHCHCHCHCH]*": "C to 2 Mo (×3); C to 1 Mo (×4)", "H*": "H to 2 Mo"}, "along_the_path": {"before": {"eV_against_the_top_on_the_structures_mesh": -0.3, "parting_C1–H4_Å": 1.15, "bonded": "C to 1 Mo (×5); H to 1 Mo; C to 2 Mo (×2)"}, "top": {"eV_against_the_top_on_the_structures_mesh": 0.0, "parting_C1–H4_Å": 1.54, "bonded": "C to 1 Mo (×6); H to 1 Mo; C to 2 Mo (×2)"}, "after": {"eV_against_the_top_on_the_structures_mesh": -0.4, "parting_C1–H4_Å": 2.65, "bonded": "C to 1 Mo (×6); H to 3 Mo; C to 2 Mo (×2)"}}, "at_the_top": {"bonds_to_the_slab_Å": {"C1–Mo(s)": [2.34], "H4–Mo(s)": [1.84], "C5–Mo(s)": [2.28], "C7–Mo(s)": [2.63], "C8–Mo(s)": [2.27], "C10–Mo(s)": [2.35, 2.54], "C12–Mo(s)": [2.46, 2.53], "C14–Mo(s)": [2.17], "C16–Mo(s)": [2.64]}, "own_bonds_Å": {"C1–C5": 1.45, "C5–C7": 1.42, "C7–C8": 1.47, "C8–C10": 1.46, "C10–C12": 1.47, "C12–C14": 1.45, "C7–C16": 1.46, "C14–C16": 1.43}, "bader_charge_e": -1.29, "bader_charges_e": {"C1": -0.14, "C5": -0.17, "C7": -0.04, "C8": -0.21, "C10": -0.24, "C12": -0.21, "C14": -0.2, "C16": -0.15}, "work_function_eV": {"clean": 4.27, "with_it": 3.7}, "d_band_centre_of_the_bonded_atoms_when_clean_eV": -0.12, "largest_move_of_a_slab_atom_Å": 0.17, "wavenumbers_cm-1": "880i 73 85 169 192 232 259 300 335 367 389 448 490 506 544 554 587 665 673 723 749 765 783 826 876 891 938 970 1031 1045 1091 1102 1137 1191 1257 1282 1319 1344 1364 1380 1411 1443 1558 2972 2994 2999 3022 3033 3041 3069 3079", "structure_Å": "C1 0.00 0.00 2.41; H2 -0.73 0.64 2.90; H3 1.03 0.23 2.72; H4 -0.07 0.91 1.16; C5 -0.39 -1.39 2.26; H6 -1.44 -1.64 2.41; C7 0.48 -2.47 1.98; C8 -0.08 -3.82 1.92; H9 -0.97 -3.97 2.56; C10 0.79 -4.98 1.75; H11 0.44 -5.93 2.17; C12 2.25 -4.79 1.80; H13 2.84 -5.65 2.12; C14 2.75 -3.49 2.18; H15 3.72 -3.41 2.70; C16 1.93 -2.33 2.01; H17 2.33 -1.39 2.41; Mo(s) 0.05 -0.62 0.15; Mo(s) -0.85 -4.89 0.07; Mo(s) 1.68 -5.37 -0.59; Mo(s) 3.37 -3.42 0.09"}}, "run_times": ["a search for a fragment's poses with the learned potential PET-MAD (101 atoms): 566 s on 16 vCPUs (Intel Xeon).", "a search for a step's saddles with the learned potential PET-MAD (101 atoms): 491 s on 16 vCPUs (AMD EPYC).", "rev-vdW-DF2 search for a saddle and its ends in our DFT code, with the learned potential PET-MAD choosing the steps, 2 runs (101 atoms): 444 to 3,704 s each on 16 vCPUs (AMD EPYC, Intel Xeon).", "rev-vdW-DF2 relaxation of a slab in our DFT code (84 atoms): 71 s on 16 vCPUs (Intel Xeon).", "rev-vdW-DF2 single point on a slab in our DFT code, with a search for lower electronic states, 3 runs (84 to 101 atoms): 73 to 595 s each on 16 vCPUs (AMD EPYC, Intel Xeon).", "r²SCAN+rVV10 single point on a slab in our DFT code, with a search for lower electronic states, 2 runs (84 to 101 atoms): 220 to 303 s each on 16 vCPUs (AMD EPYC).", "optB88-vdW single point on a slab in our DFT code, with a search for lower electronic states, 2 runs (84 to 101 atoms): 70 to 107 s each on 16 vCPUs (AMD EPYC).", "RPBE single point on a slab in our DFT code, with a search for lower electronic states, 2 runs (84 to 101 atoms): 80 to 88 s each on 16 vCPUs (AMD EPYC).", "searches for saddles and their ends with a learned potential, and not DFT (101 atoms): 28 s on one shared H100.", "rev-vdW-DF2 force constants of an adsorbate by finite differences in our DFT code, 3 runs (101 atoms): 862 to 1,581 s each on 16 vCPUs (AMD EPYC)."]}